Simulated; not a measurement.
{"formula": "SrGd2Al2O7", "space_group": "I4/mmm", "property": "band gap", "method": {"name": "HSE06, without phonons or spin–orbit coupling", "program": "dft"}, "notes": ["Whether the gap is direct is judged in the zone of the magnetic cell, which is twice as large as the crystal's primitive cell and folds its bands.", "HSE06 with spin–orbit coupling isn't set up here for magnets.", "The remaining notes are on the crystal's structure and ground state.", "r²SCAN can choose the wrong magnetic order, or give one to a crystal that really has none."], "structure": {"cell": {"a": 3.707, "c": 19.732}, "sites": [["Sr", "2a", 0, 0, 0], ["Gd", "4e", 0, 0, 0.1815], ["Al", "4e", 0, 0, 0.4053], ["O", "2b", 0, 0, 0.5], ["O", "4e", 0, 0, 0.2964], ["O", "8g", 0, 0.5, 0.104]], "relaxed_in": "r²SCAN", "starting_structure": "a calculated one from the Materials Project"}, "values": {"band_gap_eV": 5.24, "gap_type": "direct", "least_direct_gap_eV": 5.24, "band_gap_with_spin_orbit_eV": null}, "ground_state": {"method": "r²SCAN", "program": "dft", "energy_above_hull_meV_per_atom": 0, "band_gap_eV": 3.99, "magnetic_order": "antiferromagnetic"}, "notes_on_the_results": {"on_the_method": {"known_error": "In our tests on crystals other than halides to which it gave 4 to 6 eV, HSE06 missed 14 measured band gaps by 0.4 eV on average, nearly always too narrow, and 28 edges of absorption by as much, either way."}}, "run_times": {"this_property": ["HSE06 single point with band energies (24 atoms, 20 k-points, bands at 5 k-points, spin-polarised): 34 s on 16 vCPUs (AMD EPYC)."]}}